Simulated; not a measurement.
{"formula": "Sr4Zr3TiO12", "space_group": "P-1", "property": "point defect", "of": {"defect": "F on O's site", "site": ["O", "2i", 0.4424, 0.4916, 0.2592]}, "method": {"name": "r²SCAN supercell at one k-point, searched from several starting structures in PBEsol, corrected for its size, and set against HSE06's band edges", "program": "VASP 6.6.1, with our DFT code for the band edges and the permittivity, and pydefect 0.10.1 for the correction", "known_error": "Twenty donors' levels were 0.15 eV from measured ones on average, but the seven deeper than 0.1 eV were 0.4 off and the worst 1.4; formation energies were 0.5 eV off for Schottky and Frenkel pairs, nearly all in halides, and a like calculation of neutral oxygen vacancies was 0.8 eV off."}, "notes": ["Only the nearest neighbours are listed, so longer bonds may be left out. In such a compound of Ti, HSE06's gap may be too wide as well as too narrow, and the levels' depths err with it. The edges' error also passes into the formation energies of charged states, and of those with a shallow or localised carrier.", "The remaining notes are on the crystal's structure and ground state.", "In a wide-gap oxide of Ti, V, Nb, Ta, Mo or W, the gap in r²SCAN is typically 0 to 15% below the measured edge of absorption, by our tests."], "caution": "Some of these results are doubtful; see the notes after them.", "values": {"host_band_gap_eV": 4.24, "stable_charges": [1], "further_charges_may_be_stable": true, "transition_levels": [], "formation_energy_with_fermi_level_at_valence_band_top_eV": {"+1": -3.78}, "formation_energy_with_fermi_level_in_mid_gap_eV": -1.66, "growth_for_these_energies": {"favours_the_defect": "most", "chemical_potentials_from_elements_at_0_K_eV": {"F": -5.45, "O": -4.92}, "in_equilibrium_with": ["the phases into which the crystal would decompose, in its place", "solid SrTiO₃ from the Materials Project", "solid SrF₂ from the Materials Project", "solid TiO from the Materials Project"]}}, "structure": {"cell": {"a": 5.736, "b": 5.742, "c": 8.138, "alpha": 89.94, "beta": 89.97, "gamma": 89.94}, "sites": [["Sr", "2i", 0.0022, 0.4805, 0.7416], ["Sr", "2i", 0.4975, 0.9778, 0.7421], ["Zr", "1a", 0, 0, 0], ["Zr", "1b", 0, 0, 0.5], ["Zr", "1e", 0.5, 0.5, 0], ["Ti", "1h", 0.5, 0.5, 0.5], ["O", "2i", 0.0636, 0.9849, 0.2511], ["O", "2i", 0.2023, 0.7017, 0.9663], ["O", "2i", 0.2417, 0.7264, 0.5309], ["O", "2i", 0.2735, 0.241, 0.5287], ["O", "2i", 0.2985, 0.2022, 0.9694], ["O", "2i", 0.4424, 0.4916, 0.2592]], "relaxed_in": "r²SCAN", "starting_structure": "a calculated one from the Materials Project"}, "ground_state": {"method": "r²SCAN", "program": "our DFT code", "energy_above_hull_meV_per_atom": 14, "magnetic_order": "none"}, "notes_on_the_results": {"notes": ["Charges from +1 to −1 were calculated, in a supercell of 80 atoms whose images lie 11.5 Å apart. There, at one mean-value k-point, away from Γ, VASP relaxed twelve defect structures with PBEsol, and then, with r²SCAN, the best at each charge that the defect held. A relaxation stops, often at its first step in the second functional, once it is predicted to gain under 4 meV more in the first or 8 meV in the second, and that gain is counted. One that runs out of steps may have up to 50 meV left. The size correction (after Kumagai and Oba) uses a static permittivity of 65 to over 200 by axis. Of three sites it is on the one that is lowest at a charge of +1, by 0.23 and 0.25 eV in PBEsol. Its other charges were started only there, and on another site its levels may differ. Of the six sites that O has, only three were calculated.", "Aligned by the mean electrostatic potential, HSE06's valence-band top lies 0.73 eV below r²SCAN's, and its conduction-band bottom 0.40 eV above r²SCAN's, whose gap is 3.11 eV with the supercell's settings. Unless it is said below, a deep level stays put while those edges move, so its depth changes by that edge's shift.", "It isn't known whether the defect can turn negative.", "At a charge of +1, it has 1 Zr at 2.25 Å, 1 Ti at 2.27 Å and 2 Sr at 2.52 to 2.73 Å, where O had 1 Ti at 1.99 Å, 1 Zr at 2.14 Å and 2 Sr at 2.56 to 2.72 Å. At a charge of 0 the defect has the localised electron. 80% of its orbital is on one Ti. The Ti's 5 bonds to O, of 1.82 to 1.98 Å, lengthen by between 0.04 and 0.08 Å, and its bond to F, of 2.27 Å, shortens by 0.05 Å.", "These energies put the crystal 14 meV per atom above its competing phases of other formulas, which is within the functional's error, so it is taken as level with them, which narrows the chemical potentials' range or fixes them.", "The following capture's numbers are only for information, and aren't settled, since the energy of one of its two charges isn't. At a charge of 0 the defect can capture a hole from the valence-band top, which frees 3.92 eV. The atoms then move, by 1.4 amu^½ Å in mass-weighted distance, and give 0.85 eV to phonons, so the emission peaks at 3.07 eV. Of that relaxation, 0.37 eV is the correction for the cell's size, mostly for the ions' polarisation beyond it. The motion and its forces are only those within the cell. By the forces that set off that motion, the phonons' mean energy is 83 meV, and so the Huang–Rhys factor is 10. That makes the band 0.63 eV wide at half its height in the cold, and 0.65 eV at 300 K. The two states' parabolas cross 2.8 eV up, which is the classical barrier to capture without light. Any error in HSE06's gap passes into these energies.", "At a charge of −1 the extra electrons spread widely from each of the search's usual starting structures that settled in PBEsol, whose conduction band lies too low. So four distorted starting structures were relaxed again at a k-point where that band lies 0.17 eV higher. None gave a settled structure with those electrons localised in the gap. A DX centre isn't ruled out.", "An electron traps itself beside it by 0.32 eV, and in the perfect crystal by 0.28 eV, so the defect hardly binds it, and the energy and levels at a charge of 0 aren't counted.", "These numbers aren't settled, and are only for information. With the Fermi level at the valence-band top, the formation energy came out at 0.14 eV at a charge of 0. A localised carrier's energy is from an orbital of the distorted cell without it, and moves with its band edge from r²SCAN to HSE06. Counted from the valence-band top, the runs put the level (+1/0) at 3.92 eV.", "F₂ and O₂ are taken as no richer than at 1000 K and 1 bar, and all else is at 0 K. With the Fermi level less than 3.78 eV above the valence-band top its energy is below zero, so it would form until it had pushed the Fermi level back."]}, "run_times": {"this_property": ["Our DFT code, r²SCAN single point (20 atoms, 36 k-points): 22 s on 4 vCPUs (Intel Xeon Platinum 8488C).", "Our DFT code, HSE06 single point (20 atoms, 24 k-points): 62 s on 16 vCPUs (AMD EPYC).", "Our DFT code, r²SCAN single point with band energies (20 atoms, 64 k-points, bands at 4 k-points): 23 s on 4 vCPUs (Intel Xeon Platinum 8488C).", "Our DFT code, r²SCAN DFPT Γ-point phonons, permittivity and Born charges with their ground state (20 atoms, 36 k-points, further k-points of its own for the field's response): 3.0 min on 4 vCPUs (Intel Xeon 6975P-C).", "Our DFT code, r²SCAN DFPT Γ-point phonons with their ground state (20 atoms, 150 k-points): 2.1 min on 16 vCPUs (AMD EPYC).", "pydefect, finite-size charge corrections, 14 runs: 2 to 3 s each on 4 vCPUs (AMD EPYC), summing to 32 s.", "Its runs, timed or not, include those on the perfect crystal, and any on an element, but not those behind its hull of competing phases."]}}